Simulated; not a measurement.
{"formula": "ZnInBr3", "space_group": "P1", "property": "Bader charges", "method": {"name": "r²SCAN+rVV10, with Bader's analysis of the density", "program": "our DFT code", "known_error": "In our tests on over 100 crystals, our DFT code's and VASP's mean charges of an element differed by 0.01 e in the median, and by about 0.3 e at most, in perchlorates, where our DFT code's match a calculation with all the electrons."}, "notes": ["Sites are numbered by element in the order of the structure's list, and are given only where an element's atoms differ by 0.05 e or more.", "A Bader charge is not an oxidation state: in a salt it's usually smaller, and in an alloy it also counts how the atoms share the space.", "Our own script averages the atoms' charges, and gives any maximum of the density on a bond between two like atoms of a non-metal or metalloid to those atoms.", "The remaining notes are on the crystal's structure and ground state.", "The gap of a halide in r²SCAN+rVV10 is typically 25 to 35% too narrow, by our tests."], "caution": "The crystal's structure or ground state is in some doubt; see the notes after the results.", "structure": {"cell": {"a": 6.625, "b": 6.337, "c": 7.549, "alpha": 78.56, "beta": 90.05, "gamma": 86.14}, "sites": [["Zn", "1a", 0, 0, 0], ["Zn", "1a", 0.496, 0.0651, 0.701], ["In", "1a", 0.054, 0.6859, 0.5737], ["In", "1a", 0.5645, 0.5337, 0.14], ["Br", "1a", 0.041, 0.6208, 0.009], ["Br", "1a", 0.304, 0.2642, 0.4526], ["Br", "1a", 0.3458, 0.1184, 0.9867], ["Br", "1a", 0.5281, 0.6921, 0.6871], ["Br", "1a", 0.84, 0.1837, 0.7139], ["Br", "1a", 0.8171, 0.0782, 0.2485]], "relaxed_in": "r²SCAN+rVV10", "starting_structure": "a calculated one from the Open Quantum Materials Database"}, "values": {"mean_charges_e": {"Zn": 1.01, "In": 0.76, "Br": -0.59}, "charges_of_unlike_sites_e": {"Br1": -0.62, "Br2": -0.6, "Br3": -0.56, "Br4": -0.62, "Br5": -0.56, "Br6": -0.6}, "mean_basin_volumes_Å3": {"Zn": 13.3, "In": 33.5, "Br": 35.8}}, "ground_state": {"method": "r²SCAN+rVV10", "program": "our DFT code", "energy_above_hull_meV_per_atom": 22, "magnetic_order": "none"}, "notes_on_the_results": {"notes": ["The remaining notes are on the crystal's structure and ground state.", "The crystal's relaxation moved far from the starting structure."]}, "run_times": {"this_property": ["Our DFT code, r²SCAN+rVV10 single point with Bader charges (10 atoms, 120 k-points): 19 s on 16 vCPUs (Intel Xeon)."]}}